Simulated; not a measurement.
{"formula": "SrCu3Pd4O12", "space_group": "Im-3", "property": "magnetocrystalline anisotropy and orbital moments", "method": {"name": "r²SCAN with spin–orbit coupling, by second variation with a local stand-in for r²SCAN's exchange–correlation kernel in the spins' response", "program": "dft", "known_error": "On 20 ferromagnetic metals in our tests, given their measured structures and orders, it had the measured easy direction for 15 and the anisotropy constant within a factor of two for 10, but another order can reverse its sign."}, "notes": ["These values belong to the calculated collinear order, which may well not be the real one, and another order would have others.", "The finest k-mesh has 216 points, with 121 empty bands and a smearing of 0.1 eV.", "By its cubic symmetry the crystal has no anisotropy of second order.", "The remaining notes are on the crystal's structure and ground state.", "r²SCAN+U can choose the wrong magnetic order, or give one to a crystal that really has none."], "caution": "The crystal's structure or ground state is in some doubt; see the notes after the results.", "structure": {"cell": {"a": 7.496}, "sites": [["Sr", "2a", 0, 0, 0], ["Cu", "6b", 0, 0.5, 0.5], ["Pd", "8c", 0.25, 0.25, 0.25], ["O", "24g", 0, 0.1734, 0.3101]], "relaxed_in": "r²SCAN+U (U = 3 eV on Cu)", "starting_structure": "a calculated one from the Alexandria database"}, "values": {"anisotropy_constant_MJ_per_m3": null}, "ground_state": {"method": "r²SCAN+U", "program": "dft", "energy_above_hull_meV_per_atom": 10, "magnetic_order": "ferromagnetic", "kind_of_order_is_decided_in_this_method": false}, "notes_on_the_results": {"notes": ["None of the figures below is given as a value, since it is an oxide or a halide that comes out as a metal, which is often false and then spoils the anisotropy.", "Spin–orbit coupling is added to the collinear state by second variation. In r²SCAN the spin moments within atomic spheres are Cu 0.48, Pd 0.11, O 0.06 μB. This calculation leaves out the U, so its moments and gap differ from the ground state's. The net spin moment gives μ₀M = 0.15 T.", "Orbital moments within atomic spheres, in second variation, with the spins along a, and positive where parallel to the atom's spin: Cu 0.028; Pd 0.008 μB.", "The remaining notes are on the crystal's structure and ground state.", "The magnetic order is undecided, since the lowest states are too close to rank with confidence.", "The crystal comes out as a metal with its U, which suits insulators: a U favours moments, and an order of charges or orbitals that would open a gap can be missed."]}, "run_times": {"this_property": ["r²SCAN single point with force-theorem magnetic anisotropy, 2 runs (20 atoms, 6×6×6 k-mesh, spin-polarised): 31 to 44 s each on 16 vCPUs (Intel Xeon)."]}}